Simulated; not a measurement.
{"formula": "RbI", "space_group": "Fm-3m", "property": "the elastic constants, and the bulk, shear and Young's moduli", "method": {"name": "small strains, starting from the crystal as relaxed in RPBE", "program": "our DFT code", "run_in": "RPBE", "as_run": ["Our DFT code strained the relaxed crystal, in RPBE."], "in_general": "The cell is strained slightly along each independent direction, its atoms are relaxed, and the elastic constants are read from the stresses, in the ground state's own method and magnetic order. The moduli are Hill's means for a dense polycrystal at 0 K. They say how a perfect crystal gives at first, and nothing of when it yields or breaks. Our DFT code, VASP or ABINIT gives the forces and stresses, and our own scripts fit the constants to them. Outside our DFT code they also relax the atoms, and they correct VASP's stress for its cutoff."}, "notes": ["Our DFT code strained the relaxed crystal, in RPBE."], "structure": {"cell": {"a": 7.752}, "sites": [["Rb", "4a", 0, 0, 0], ["I", "4b", 0.5, 0.5, 0.5]], "relaxed_in": "RPBE", "starting_structure": "a measured one from the Crystallography Open Database"}, "values": {"bulk_modulus_in_GPa": 7, "shear_modulus_in_GPa": 4, "Young's_modulus_in_GPa": 10}, "notes_on_the_results": {"notes": ["Elastic constants in GPa (atoms relaxed under strains of about 1%): C₁₁ = 15.1, C₁₂ = 3.2, C₄₄ = 3.2.", "A polycrystal, by Hill's mean: bulk modulus 7.2 GPa, shear modulus 4.1 GPa, Young's modulus 10.3 GPa, Poisson's ratio 0.26."]}, "run_times": {"this_calculation": ["Our DFT code, RPBE relaxation in a fixed cell for the elastic constants, 2 runs (2 atoms, 6×6×6 k-mesh, 1 step): 5 to 9 s each on 4 vCPUs (Intel Xeon)."]}}